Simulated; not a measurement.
{"formula": "Sc5Pd4Cu", "space_group": "P4/mmm", "property": "electric field gradients and quadrupole couplings", "method": {"name": "r²SCAN", "program": "our DFT code", "known_error": "In our tests on 74 crystals, 83 quadrupole couplings of various elements lay typically 10% from the measured ones, and within 25% four times in five, though small ones can be far off."}, "notes": ["The gradients are for atoms at rest. Vzz is the tensor's principal value of largest size. A coupling is the size of eQVzz/h, for the isotope's tabulated quadrupole moment Q (Stone, IAEA, INDC(NDS)-0833, 2021). A site's number counts its element's sites in the structure's order."], "caution": "Some of these results are doubtful; see the notes after them.", "structure": {"cell": {"a": 3.296, "c": 16.287}, "sites": [["Sc", "1a", 0, 0, 0], ["Sc", "2g", 0, 0, 0.2013], ["Sc", "2g", 0, 0, 0.4027], ["Pd", "2h", 0.5, 0.5, 0.1004], ["Pd", "2h", 0.5, 0.5, 0.3011], ["Cu", "1d", 0.5, 0.5, 0.5]], "relaxed_in": "r²SCAN", "starting_structure": "a calculated one from the Alexandria database"}, "values": {"sites": {"Sc1": {"Vzz_1e21_V_per_m2": 0.4, "asymmetry": 0.0, "isotope": "45Sc", "quadrupole_coupling_size_MHz": 2.12, "highest_NQR_line_MHz": 0.455}, "Sc2": {"Vzz_1e21_V_per_m2": 0.29, "asymmetry": 0.0, "isotope": "45Sc", "quadrupole_coupling_size_MHz": 1.56, "highest_NQR_line_MHz": 0.334}, "Sc3": {"Vzz_1e21_V_per_m2": -0.11, "asymmetry": 0.0, "isotope": "45Sc", "quadrupole_coupling_size_MHz": 0.602, "highest_NQR_line_MHz": 0.129}, "Pd1": {"Vzz_1e21_V_per_m2": -0.57, "asymmetry": 0.0, "isotope": "105Pd", "quadrupole_coupling_size_MHz": 9.15, "highest_NQR_line_MHz": 2.74}, "Pd2": {"Vzz_1e21_V_per_m2": -0.56, "asymmetry": 0.0, "isotope": "105Pd", "quadrupole_coupling_size_MHz": 8.97, "highest_NQR_line_MHz": 2.69}, "Cu": {"Vzz_1e21_V_per_m2": 1.22, "asymmetry": 0.0, "Vzz_axis": "along c", "isotope": "63Cu", "quadrupole_coupling_size_MHz": 6.5, "highest_NQR_line_MHz": 3.25}}}, "ground_state": {"method": "r²SCAN", "program": "our DFT code", "energy_above_hull_meV_per_atom": 0, "magnetic_order": "none"}, "notes_on_the_results": {"notes": ["By Löwdin's projections, Cu's d orbitals hold 9.69 electrons, and dxy + dx²−y² − (dxz + dyz)/2 − dz² is −0.01, with z along the axis of Vzz. These counts move charge from anions to cations, so they compare only between sites with like neighbours, and to about 0.03 electron. A positive imbalance makes Vzz more positive, but uneven p orbitals, which aren't counted, often outweigh it.", "The gradient at Pd1 and Pd2 is what is left of large parts that cancel. In our repeats of gradients over 0.3 × 10²¹ V/m² that passed our other checks, our DFT code's and VASP's sizes differed by over a quarter at 3 of 36 sites of Pd and 12 of 55 of Pt.", "At Sc1, Sc2, Sc3, Pd1 and Pd2, a coarser mesh of k-points may change the gradient by up to a quarter, or by 0.04 × 10²¹ V/m² where it is small."]}, "run_times": {"this_property": ["Our DFT code, r²SCAN single point with electric field gradients, 2 runs (10 atoms): 12 s (1,176 k-points) and 19 s (2,352 k-points) on 16 vCPUs (AMD EPYC).", "Our DFT code, r²SCAN single point (10 atoms, 484 k-points): 30 s on 4 vCPUs (AMD EPYC).", "Together these used 10 vCPU-minutes."]}}